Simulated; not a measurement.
{"formula": "AgZn2WO6", "space_group": "P2_1/c", "property": "magnetic ordering temperature, exchange couplings and magnons", "method": {"name": "r²SCAN fit to collinear orders' energies, with a classical Monte Carlo", "program": "The DFT code and UppASD 6.0.2", "known_error": "Our tests had too few crystals with such spins to give its error."}, "notes": ["The couplings are from the energies of collinear orders, with the relaxed crystal held. 17 runs were made, in cells of up to 40 atoms. The k-meshes have 45 to 90 points.", "The magnons are from linear spin-wave theory without anisotropy.", "The Curie–Weiss temperature is much rougher than an ordering temperature, and can have the wrong sign where couplings compete.", "A coupling's neighbours are the number of such pairs that an atom of its first site has, on average.", "With the same couplings, quantum spins S would have mean-field and Curie–Weiss temperatures (S + 1)/S times as large as these classical ones.", "The values leave out spin–orbit coupling.", "The remaining notes are on the crystal's structure and ground state.", "r²SCAN can choose the wrong magnetic order, or give one to a crystal that really has none."], "caution": "The crystal's structure or ground state is in some doubt; see the notes after the results.", "structure": {"cell": {"a": 5.199, "b": 5.17, "c": 9.697, "beta": 119.71}, "sites": [["Ag", "2a", 0, 0, 0], ["Zn", "4e", 0.2158, 0.0154, 0.7372], ["W", "2d", 0.5, 0, 0.5], ["O", "4e", 0.1715, 0.1302, 0.3004], ["O", "4e", 0.2318, 0.6579, 0.0542], ["O", "4e", 0.467, 0.1957, 0.1015]], "relaxed_in": "r²SCAN", "starting_structure": "a calculated one from the Materials Project"}, "values": {"neel_temperature_K": 51, "mean_field_temperature_K": 89, "curie_weiss_temperature_K": -104, "model_keeps_the_order": true, "magnon_bandwidth_meV": 59, "fastest_magnon_speed_km_per_s": 43, "slowest_magnon_speed_km_per_s": 7.7, "mean_spins_with_what_they_induce_μB": {"Ag": 0.9}, "chief_couplings": [{"pair": "Ag–Ag", "distance_Å": 5.17, "neighbours": 2, "spins": "parallel", "J_meV": -1.59}, {"pair": "Ag–Ag", "distance_Å": 5.2, "neighbours": 2, "spins": "opposed", "J_meV": -7.46}, {"pair": "Ag–Ag", "distance_Å": 5.68, "neighbours": 4, "spins": "parallel", "J_meV": 0.32}, {"pair": "Ag–Ag", "distance_Å": 7.33, "neighbours": 2, "spins": "opposed", "J_meV": -5.0}]}, "ground_state": {"method": "r²SCAN", "program": "dft", "energy_above_hull_meV_per_atom": 105, "magnetic_order": "antiferromagnetic"}, "notes_on_the_results": {"notes": ["They are fitted to E = −Σ J e·e over pairs of unit vectors, so a positive J favours parallel spins. There are 6 couplings, out to 8.4 Å, which take in those of longer bonds. Of the couplings, 2 are too small to tell from none, and taken as none. The fit has no separate term for one bond within that reach, at 7.33 Å, so its coupling is either missing or taken in by others. The fit misses the energies by 0.57 meV per spin, where those energies span 26 meV per spin. So large a misfit could hide weak couplings that matter, so the results are rough. Divalent silver is like divalent copper, for which KCuF₃ came out over four times too warm, and it has hardly been tested here.", "All of one atom's couplings add up to: Ag +23.0 meV. In such a sum each counts as positive where it favours this order. In the model, parallel spins lie 25 meV per spin above this order, with the structure held.", "In the model this order is stable against every small turn, so no spiral, canting or other order lies lower.", "The remaining notes are on the crystal's structure and ground state.", "Another structure of this formula, one from the Materials Project in space group C2/m, lies 15 meV per atom below the crystal.", "Without a U, the gap in r²SCAN of a compound with moments on an open d shell can be several times too narrow."]}, "run_times": {"this_property": ["r²SCAN single point, 17 runs (spin-polarised): from 15 s (20 atoms, 90 k-points) to 61 s (40 atoms, 54 k-points) on 16 vCPUs (Intel Xeon), summing to 9.2 min.", "UppASD, classical Heisenberg Monte Carlo temperature scan with the model's ground state and spin waves (4 spins and 20 couplings per cell, supercells of some thousands of spins): 24 s on 16 vCPUs (AMD EPYC).", "Together these used 2.6 vCPU-hours."]}}